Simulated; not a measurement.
{"formula": "Sr6ZnIr2O12", "space_group": "C2/m", "property": "orbital make-up of the electronic states", "method": {"name": "r²SCAN, with Löwdin's projections of the states", "program": "our DFT code", "known_error": "In our tests on 61 crystals, our DFT code and VASP agreed within 0.05 eV on a centre and 1 point on a share nine times in ten, but another choice of orbitals often changes a share by 10 to 60% of itself, and typically moves a centre by 0.1 eV, or by 0.3 for an early metal's d and 0.7 for a metal's p."}, "notes": ["Our DFT code projects the states on free atoms' orbitals, made orthogonal by Löwdin's method, and our own script averages over energy, so counts and shares are approximate.", "A shell's centre is the mean energy of the middle 80% of its filled states, over all its element's atoms, and its marks are the means around their 10% and 90% points. Its count includes its share of the bonds, so a formally empty shell has one too.", "What a shell has below the lowest energy that is counted, as in the 2s bands of N, O and F, is left out, so its count can be short.", "In our tests against measurement (in arXiv:1505.05245 and arXiv:2007.11150), r²SCAN put the d states of Zn and Cd 1.6 to 3.2 eV too high.", "Energies are from the valence-band top, and states are counted down to −12 eV, or −17 for Zn 3d. A shell may have gaps between its marks, so its centre is a mean and needn't be a level. Weight in a distant band can pull a mark far out, and the centre too.", "The shares of the highest filled and the lowest empty state are means over any states that are degenerate with them. Those within 0.3 eV can differ, since a flatter band nearby can outweigh that state.", "The rest of the states lies in shells that aren't named, such as most elements' outer s, or in no orbital, as between the atoms. Most metals' empty p shells aren't projected on, so their neighbours' counts and shares take in part of that weight.", "The empty d shell of Sr is projected on for the shares, and not for the counts.", "The d shell of Sr is wide enough to take in part of the neighbours' states, so its weight in the filled states can be too high.", "These states are calculated without spin–orbit coupling, which would split Ir 5d.", "The remaining notes are on the crystal's structure and ground state.", "The magnetic orders were compared without spin–orbit coupling, which is strong on Ir, and can change which is lowest.", "r²SCAN can choose the wrong magnetic order, or give one to a crystal that really has none."], "caution": "The crystal's structure or ground state is in some doubt; see the notes after the results.", "structure": {"cell": {"a": 16.703, "b": 5.559, "c": 6.887, "beta": 113.81}, "sites": [["Sr", "4i", 0.1111, 0, 0.7076], ["Sr", "4i", 0.207, 0, 0.293], ["Sr", "4i", 0.452, 0, 0.7134], ["Zn", "2a", 0, 0, 0], ["Ir", "4i", 0.3319, 0, 0.0006], ["O", "4e", 0.25, 0.25, 0], ["O", "4i", 0.0551, 0, 0.3285], ["O", "4i", 0.2801, 0, 0.6794], ["O", "4i", 0.387, 0, 0.3202], ["O", "8j", 0.0873, 0.2597, 0.001]], "relaxed_in": "r²SCAN", "starting_structure": "a guess, made by putting other elements into another crystal's structure, and relaxing or resizing it with learned potentials"}, "values": {"filled_shells": {"Zn 3d": {"electrons_per_atom": 9.9, "centre_eV": -5.13, "lower_mark_eV": -6.3, "upper_mark_eV": -2.7}, "Ir 5d": {"electrons_per_atom": 6.3, "centre_eV": -4.58, "lower_mark_eV": -7.5, "upper_mark_eV": -0.3}, "O 2p": {"electrons_per_atom": 5.2, "centre_eV": -3.11, "lower_mark_eV": -6.4, "upper_mark_eV": -1.1}}, "shares_within_0.3_eV_of_the_valence_band_top_percent": {"Ir 5d": 47, "O 2p": 46, "Sr 4d": 4, "the rest": 2}, "shares_within_0.3_eV_of_the_conduction_band_bottom_percent": {"Ir 5d": 53, "O 2p": 40, "Sr 4d": 4, "the rest": 2}, "shares_of_the_highest_filled_state_percent": {"O 2p": 51, "Ir 5d": 45, "Sr 4d": 3, "the rest": 2}, "shares_of_the_lowest_empty_state_percent": {"Ir 5d": 54, "O 2p": 39, "Sr 4d": 3, "the rest": 3}}, "ground_state": {"method": "r²SCAN", "program": "our DFT code", "energy_above_hull_meV_per_atom": 4, "magnetic_order": "antiferromagnetic"}, "notes_on_the_results": {"notes": ["The remaining notes are on the crystal's structure and ground state.", "In its magnetic order, a distortion strains the crystal by up to 0.3% and shifts atoms by up to 0.04 Å, which is averaged out in the structure that is given.", "The ground state's band edges weren't searched for again with spin–orbit coupling, so its gap with that may be too wide.", "Without a U, the gap in r²SCAN of a compound with moments on an open d shell can be several times too narrow.", "By the formula's charges, its Ir has four 5d electrons, and in an octahedron spin–orbit coupling usually leaves such an ion with no moment (J = 0). So the real crystal may well have no moments on Ir, and no order of them. In our tests K₂OsBr₆ and Ba₂YIrO₆ kept their moments even with the coupling, though both are really non-magnetic (Warzanowski et al., doi:10.1103/PhysRevB.108.125120, 2023; and Hammerath et al., arXiv:1707.06027, 2017)."]}, "run_times": {"this_property": ["Our DFT code, r²SCAN single point with density of states, 2 runs (84 atoms, 36 k-points, 175-point k-mesh for the density of states, spin-polarised): 18 to 20 min each on 16 vCPUs (AMD EPYC).", "Of these, the runs added for the analysis of the shells (methods run: r²SCAN) used 4.8 vCPU-hours.", "Of these, the runs added for the analysis of the band edges (methods run: r²SCAN) used 5.4 vCPU-hours.", "A calculation may also rest on runs that weren't added for it."]}}